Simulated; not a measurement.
{"fragment": "CH3CHI", "formula": "C2H4I", "covered_by": "F*, 12 in the cell, or 10.7 a nm²", "face": "Mo(110)", "about": "Part of a network of reactions for the thermal atomic layer deposition of Mo on itself. The slab was cut from the crystal at rev-vdW-DF2's lattice (a = 3.149 Å), and is 6.7 Å thick, with its lowest 50% of atoms held. In rev-vdW-DF2's tests of this slab with Cl, CO and an adatom, a finer k-mesh than the energies' moved an energy of adsorption by up to 0.03 eV (1.5%), a wider cell (where the site was the same) by 0.02 eV (0.8%), and more held layers by 0.02 eV (0.9%), where the percentages are of those energies' mean size. ", "method": "Plane-wave PAW DFT in our DFT code. rev-vdW-DF2 made the structures and vibrations, from starts that learned potentials proposed, and r²SCAN+rVV10, optB88-vdW and RPBE are single points on those structures. optB88-vdW is close kin to rev-vdW-DF2, so their agreement shows little. RPBE has no dispersion, so it binds large fragments too weakly, to the slab and to each other. A star marks what is adsorbed. Energies are electronic, with no zero-point energy unless they say so. PET-MAD ran with D3 dispersion. The slab is Mo64, with its lowest 32 atoms held, in a cell of 1.12 nm² by 25 Å, with a dipole correction. Its k-mesh is 2×2 shifted for structures and 3×3 for energies, which are extrapolated from a Gaussian smearing of 0.2 eV. Each energy had a search for lower electronic states. rev-vdW-DF2's also tested for a magnet, and the other methods have spin only where it found one. In a bond or a structure the slab's atoms are marked (s) and the layer's (l), and z is from the slab's highest atom under the layer alone. Atoms count as bonded within 1.22 times the sum of their covalent radii plus 0.1 Å, and hollows of different stacking aren't told apart. Wavenumbers are with the slab held still, so by the reduced mass the stretch of a bond to one of its atoms is too low, by up to about half where that atom is much the lighter. The layer is held still too, so the stretch of a heavy atom's bond to one of its light atoms can be several times too low. The layer's copies are spectators, and whatever the equation names is added to them. Every structure has that same count, which stay whole on the slab but are arranged anew, and its energy is taken against the layer alone, as its own search arranged it, which needn't be the lowest way. What is added can squeeze the spectators into the rest of a small cell, which can cost more than on a wide face at this coverage. Only a metal atom that is added, bare or in a complex, may bond to spectators, and not if one of its ligands is their like. Any other bond to one counts as another species, and so as another step. Whether such a layer would form, or last at a process's temperature, isn't tested here.", "the_layer_alone_in_rev-vdW-DF2": {"copies_by_their_bonds": {"F to 3 Mo": 8, "F to 2 Mo": 4}}, "known_errors": ["Against 9 binding energies of H, O and small molecules on Ru, Rh and Ir, derived from measurements, the mean absolute error was 0.33 eV (29% of the mean size) in rev-vdW-DF2, 0.49 (43%) in r²SCAN+rVV10, 0.33 (29%) in optB88-vdW and 0.29 (25%) in RPBE. In rev-vdW-DF2, all of them were too strong. RPBE's error is mostly that of NH₃ and two alkanes, which it binds too weakly or not at all. In rev-vdW-DF2, 7 differences between them of over 0.2 eV (0.61 on average) were 25% off, and 100% had the right sign. So rev-vdW-DF2 missed our pass mark (0.2 eV and 25%, with differences under 50% off and 85% right in sign). Trends between faces are barely tested. No measured case had a halogen, a precursor or a large ligand, or was on Mo or a compound.", "That check is of clean faces. Among spectators only two values were checked, water's binding among O on Ru and CO's barrier to burning among O on Rh (with 0.44 of a layer, against the measured 0.5), and the mean absolute error was 0.18 eV (20% of the mean size) in rev-vdW-DF2, 0.33 (37%) in r²SCAN+rVV10, 0.18 (21%) in optB88-vdW and 0.27 (30%) in RPBE. These are too few for a pass.", "A lower arrangement may exist. A fragment that is no step's reactant has seldom had such a start.", "Of 161 random states and tops on covered faces, a search twice as long from another seed found one lower by over 0.1 eV for 29 (18%), by 1.12 eV at most, and only a higher one for 25. It found one for 1 of the 2 that had none.", "In 14 random cases with no spin in the narrower cells, VASP's r²SCAN+rVV10 gave the saddles' heights over their two ends within 0.008 eV of this program's on average (1.0% of their mean size), and 0.04 eV at worst."], "search": "The learned potential PET-MAD relaxed 56 starts, and then 32 changes to the lowest. Some were set aside, as it broke up (43 starts). Another learned potential relaxed the lowest again. DFT relaxed 3 of the proposed structures.", "reaction": "2 CH4(g) + HI(g) → CH3CHI* + 2.5 H2(g)", "its_energy_eV": {"covered": {"rev-vdW-DF2": 0.9, "r²SCAN+rVV10": 0.89, "optB88-vdW": 0.88, "RPBE": 2.44, "range": "1.56 eV, 122% of their mean size (0.02 eV without RPBE)", "signs": "agree"}}, "in_rev-vdW-DF2": {"bonded": "C to 2 Mo; I to 3 Mo", "bonds_to_the_slab_Å": {"C5–Mo(s)": [2.23, 2.44], "I7–Mo(s)": [2.9, 3.23, 3.24]}, "own_bonds_Å": {"C1–H2": 1.1, "C1–H3": 1.1, "C1–H4": 1.11, "C1–C5": 1.52, "C5–H6": 1.12, "C5–I7": 2.27}, "bader_charge_e": -0.23, "bader_charges_e": {"C1": 0.02, "H2": 0.05, "H3": 0.02, "H4": 0.01, "C5": -0.47, "H6": 0.03, "I7": 0.09}, "work_function_eV": {"the_layer_alone": 5.59, "with_it": 4.95}, "wavenumbers_cm-1": "47 87 93 132 195 241 254 319 407 912 962 1021 1058 1236 1345 1407 1435 2794 2874 2968 3044", "to_the_nearest_spectators_Å": ["H6–F(l) 2.13", "I7–F(l) 2.94", "C1–F(l) 3.06"], "structure_Å": "C1 0.00 0.00 2.94; H2 -1.06 -0.25 3.05; H3 0.41 0.27 3.93; H4 0.53 -0.92 2.62; C5 0.25 1.09 1.91; H6 1.30 1.44 2.06; I7 -0.61 3.05 2.69; Mo(s) 1.63 1.30 -0.09; Mo(s) -0.90 1.27 0.01; Mo(s) 0.82 3.80 -0.11; Mo(s) -1.78 3.81 0.15; F(l) 2.91 0.28 1.30; F(l) -2.02 5.40 1.62; F(l) -1.61 -2.07 1.37"}, "notes": ["On the clean face it relaxed to CH3CH* + I*."], "doubts": ["Some of these results are doubtful; see the notes after them."], "notes_on_the_results": {"doubts": ["In rev-vdW-DF2 2 of 3 starts of CH3CHI* didn't stay as they were. The lowest of those became CH3CH* + I*, 1.29 eV below the given state, which may be short-lived."]}, "run_times": ["a search for a fragment's layers with the learned potential PET-MAD (90 atoms): 5,253 s on 16 vCPUs (AMD EPYC).", "anneals by molecular dynamics, and relaxations with a learned potential, and not DFT (76 atoms): 202 s on one shared H100.", "relaxations with a learned potential, and not DFT, 2 runs (76 to 83 atoms): 1 to 2 s each on one shared H100.", "rev-vdW-DF2 relaxation of a slab in our DFT code, 8 runs (76 to 83 atoms): 44 to 1,006 s each on 16 vCPUs (AMD EPYC, Intel Xeon).", "rev-vdW-DF2 single point on a slab in our DFT code, with a search for lower electronic states, 4 runs (76 to 83 atoms): 30 to 678 s each on 16 vCPUs (AMD EPYC, Intel Xeon).", "a search for a fragment's poses with the learned potential PET-MAD (71 atoms): 252 s on 16 vCPUs (AMD EPYC).", "a search for a fragment's poses among spectators with the learned potential PET-MAD (83 atoms): 511 s on 16 vCPUs (Intel Xeon).", "r²SCAN+rVV10 single point on a slab in our DFT code, with a search for lower electronic states, 2 runs (76 to 83 atoms): 131 to 439 s each on 16 vCPUs (AMD EPYC, Intel Xeon).", "optB88-vdW single point on a slab in our DFT code, with a search for lower electronic states, 2 runs (76 to 83 atoms): 52 to 229 s each on 16 vCPUs (AMD EPYC, Intel Xeon).", "RPBE single point on a slab in our DFT code, with a search for lower electronic states, 2 runs (76 to 83 atoms): 64 to 114 s each on 16 vCPUs (AMD EPYC, Intel Xeon).", "rev-vdW-DF2 force constants of an adsorbate by finite differences in our DFT code, 2 runs (83 atoms): 421 to 654 s each on 16 vCPUs (AMD EPYC, Intel Xeon)."]}